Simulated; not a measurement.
{"formula": "CoTi3Se6", "space_group": "R-3", "property": "electric field gradients and quadrupole couplings", "method": {"name": "r²SCAN", "program": "dft", "known_error": "In our tests on 74 crystals, none a known magnet or with a U, 83 quadrupole couplings lay typically 10% from the measured ones, but small ones can be far off, and in four salts with nearly degenerate d orbitals Fe's Mössbauer splittings were mostly 1.6 to 3 times too large."}, "notes": ["The gradients are for atoms at rest. Vzz is the tensor's principal value of largest size. A coupling is the size of eQVzz/h, for the isotope's tabulated quadrupole moment Q (Stone, IAEA, INDC(NDS)-0833, 2021). A site's number counts its element's sites in the structure's order.", "The gradients are those of the magnetic state, whose order, uneven filling of the orbitals or slight distortion can give a site a gradient or an asymmetry that the structure's symmetry forbids. Where it makes a site's atoms differ, the largest is given. An NQR line leaves out the hyperfine field of that order, which would split it.", "The remaining notes are on the crystal's structure and ground state.", "Without a U, r²SCAN can turn an insulating sulfide or selenide with moments into a metal, as r²SCAN did GaV₄S₈ in our tests, though most such metals had no gap in HSE06 either.", "r²SCAN can give a metal moments that are too large, or that the real one lacks, and can choose the wrong order.", "r²SCAN puts the magnetic metals Cr, Fe and Co too low in energy beside many of their compounds, so this crystal's energy above the hull may be too high."], "caution": "Some of these results are doubtful; see the notes after them.", "structure": {"cell": {"a": 6.197, "c": 17.945}, "sites": [["Co", "3a", 0, 0, 0], ["Ti", "3b", 0, 0, 0.5], ["Ti", "6c", 0, 0, 0.1657], ["Se", "18f", 0.0016, 0.333, 0.4149]], "relaxed_in": "r²SCAN", "starting_structure": "a calculated one from the Open Quantum Materials Database"}, "values": {"sites": {"Co": {"Vzz_1e21_V_per_m2": 1.7, "asymmetry": 0.17, "Vzz_axis": "along c", "isotope": "59Co", "quadrupole_coupling_size_MHz": 17.3, "highest_NQR_line_MHz": 3.7}, "Ti1": {"Vzz_1e21_V_per_m2": -2.13, "asymmetry": 0.03, "isotope": "49Ti", "quadrupole_coupling_size_MHz": 12.7, "highest_NQR_line_MHz": 2.73}, "Ti2": {"Vzz_1e21_V_per_m2": -2.83, "asymmetry": 0.04, "isotope": "49Ti", "quadrupole_coupling_size_MHz": 16.9, "highest_NQR_line_MHz": 3.63}, "Se": {"Vzz_1e21_V_per_m2": 5.62, "asymmetry": 0.05}}}, "ground_state": {"method": "r²SCAN", "program": "dft", "energy_above_hull_meV_per_atom": 6, "magnetic_order": "antiferromagnetic"}, "notes_on_the_results": {"notes": ["By Löwdin's projections, Co's d orbitals hold 7.76 electrons, and dxy + dx²−y² − (dxz + dyz)/2 − dz² is +0.08, with z along the axis of Vzz. These counts move charge from anions to cations, so they compare only between sites with like neighbours, and to about 0.03 electron. A positive imbalance makes Vzz more positive, but uneven p orbitals, which aren't counted, often outweigh it.", "At Ti1, Ti2 and Se, a coarser mesh of k-points may change the gradient by up to a quarter, or by 0.04 × 10²¹ V/m² where it is small."]}, "run_times": {"this_property": ["r²SCAN single point with electric field gradients, 2 runs (20 atoms, spin-polarised): 97 s (224 k-points) and 14 min (486 k-points) on 16 vCPUs (AMD EPYC).", "r²SCAN single point (20 atoms, 256 k-points, spin-polarised): 2.7 min on 16 vCPUs (AMD EPYC).", "Together these used 5.0 vCPU-hours."]}}